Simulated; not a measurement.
{"formula": "Sr2ErMoO6", "space_group": "P2_1/c", "property": "relaxed structure and formation energy", "method": {"name": "r²SCAN+U (U = 2.7 eV on Mo)", "program": "our DFT code", "known_error": "On oxides and halides with a U in our tests, it missed measured formation enthalpies by 0.03 eV per atom and volumes by 1% on average. Its competing phases and elements may have used any of our builds. Put on one zero, their energies agreed within 0.13 meV per atom in nine of ten, but about one magnetic run in fifty ended in another state."}, "notes": ["A learned potential took the relaxation's first steps, and DFT finished it. No distortion of lower symmetry was looked for, except any that an order of spins or orbitals brings, so the crystal may be unstable against one.", "The hull is built from a list of measured and predicted phases of these elements, in the same method. Most of those were relaxed by a learned potential and then loosely by DFT, which in a few left the potential's cell as it was.", "The energies of the metals with a U, and of O₂, F₂ and Cl₂, each have a shift that is fitted to measured formation enthalpies.", "A label such as O1 counts that element's sites, in the structure's order.", "Our list of phases has no other structure of this formula, so none was compared.", "Er is calculated as trivalent, with its 4f electrons held in the core, so their moment and levels are left out. Its PAW file is pslibrary's, regenerated with an added f projector that was set by agreement with VASP.", "Holding 4f in the core leaves false steps in formation energy from one lanthanide to the next. In our tests against measurement, and relative to La₂O₃, the sesquioxides in plain r²SCAN are bound too weakly by 0.4 eV for each Pr, 0.25 for Nd and 0.1 for Sm, and too strongly by up to 0.1 for Tb to Er and 0.2 for Tm. Gd's and Lu's, with 4f in the valence, are 0.15 and 0.2 too weak on that scale. The steps are smaller in alloys. The energy above the hull mostly cancels these steps. A frozen 4f shell overstates the lanthanides' contraction. In our r²SCAN tests against measured cells, insulators' volumes were typically 2% too large with Pr or Nd and 1 to 2% too small with Dy to Tm, against 0.5% too large with Y, La or Lu.", "The gap in r²SCAN+U may be too narrow, but a U on Mo or W can also open a gap in a crystal that is really a metal.", "r²SCAN+U can choose the wrong magnetic order, or give one to a crystal that really has none.", "A U can give moments to a compound with one d electron that really has none, as it does the metal SrVO₃, and VO₂, whose ions really pair."], "caution": "Some of these results are doubtful; see the notes after them.", "values": {"formation_energy_eV_per_atom": -3.112, "energy_above_hull_meV_per_atom": 0, "band_gap_eV": 0.9, "gap_is_direct": false, "least_direct_gap_eV": 1.01, "density_g_per_cm3": 6.46, "volume_Å3_per_atom": 13.74, "magnetic_order_without_4f_moments": "ferromagnetic", "kind_of_order_is_decided_in_this_method": true, "net_moment_without_4f_moments_μB_per_formula_unit": 1.0, "dimensions_of_bonding": 3, "is_polar": false, "nearest_neighbours_Å": {"Mo–O": 1.93, "Er–O": 2.19, "Sr–O": 2.51}, "neighbours": {"Sr": "10 O (8 at 2.51 to 2.86 and 2 at 3.24 to 3.27 Å) [2 more O at 3.43 to 3.51 Å]", "Er": "6 O (2 at 2.19, 2 at 2.20 and 2 at 2.24 Å) [ErO₆ octahedron]", "Mo": "6 O (2 at 1.93 and 4 at 2.01 Å) [MoO₆ octahedron]", "O1": "1 Mo at 2.01 Å, 1 Er at 2.20 Å and 4 Sr (2 at 2.51 to 2.63 and 2 at 3.24 to 3.27 Å)", "O2": "1 Mo at 1.93 Å, 1 Er at 2.24 Å and 3 Sr (1 at 2.57, 1 at 2.84 and 1 at 2.86 Å)", "O3": "1 Mo at 2.01 Å, 1 Er at 2.19 Å and 3 Sr (1 at 2.53 and 2 at 2.83 Å)"}, "shortest_distances_of_other_pairs_Å": {"Sr–Mo": 3.38, "Sr–Er": 3.4}, "lowest_mixture_of_other_formulas": [{"formula": "SrEr2O4", "space_group": "Pnma", "share_of_atoms": 0.35, "formation_energy_eV_per_atom": -3.791, "structure_is_from": "the Materials Project"}, {"formula": "Sr4Mo3O10", "space_group": "Pbca", "share_of_atoms": 0.283, "formation_energy_eV_per_atom": -2.695, "structure_is_by_analogy": true}, {"formula": "SrMoO4", "space_group": "I4_1/a", "share_of_atoms": 0.2, "formation_energy_eV_per_atom": -2.678, "structure_is_from": "the Materials Project"}, {"formula": "Sr3MoO6", "space_group": "P1", "share_of_atoms": 0.167, "formation_energy_eV_per_atom": -2.848, "structure_is_by_analogy": true}], "energy_above_that_mixture_meV_per_atom": -11}, "structure": {"cell": {"a": 5.75, "b": 5.797, "c": 10.004, "beta": 124.53}, "sites": [["Sr", "4e", 0.2561, 0.0351, 0.7522], ["Er", "2a", 0, 0, 0], ["Mo", "2d", 0.5, 0, 0.5], ["O", "4e", 0.1916, 0.018, 0.2622], ["O", "4e", 0.2623, 0.6907, 0.0329], ["O", "4e", 0.3426, 0.2191, 0.0389]], "relaxed_in": "r²SCAN+U (U = 2.7 eV on Mo)", "before_relaxation": {"source": "a calculated one from the Materials Project", "space_group": "P2_1/c", "cell": {"a": 5.807, "b": 5.883, "c": 10.117, "beta": 124.56}, "sites": [["Sr", "4e", 0.2562, 0.0368, 0.7519], ["Er", "2a", 0, 0, 0], ["Mo", "2d", 0.5, 0, 0.5], ["O", "4e", 0.1869, 0.0223, 0.2612], ["O", "4e", 0.2636, 0.6917, 0.0354], ["O", "4e", 0.3443, 0.2181, 0.041]]}}, "notes_on_the_results": {"notes": ["Through its 10 O, Sr shares faces with 2 Sr, 2 Er and 2 Mo, edges with 4 Sr, 2 Er and 2 Mo, and corners with 8 Sr. Through its 6 O, Er shares faces with 4 Sr, edges with 4 Sr, and corners with 6 Mo. Through its 6 O, Mo shares faces with 4 Sr, edges with 4 Sr, and corners with 6 Er.", "The formation energy is relative to fcc Sr (ferromagnetic in r²SCAN, unlike the real metal; the moments lower that metal by about 8 meV per Sr atom), hcp Er (taken without spin, though weak 5d moments would lower that metal by about 20 meV per atom in r²SCAN with 4f frozen), Mo's fitted energy and O₂'s fitted energy.", "The relaxed crystal is itself among the listed phases, one from the Materials Project, and the Materials Project or the COD lists a sample in its space group.", "Occupations of the d shells' natural orbitals, out of 1 for each spin, with U = 2.7 eV on Mo: Mo, majority 0.97, 0.41, 0.38, 0.34, 0.32 and minority 0.38 × 2, 0.28 × 2, 0.23.", "The electrons with a U may settle in several states, and this is the lowest that a search found in this cell.", "The band gap is indirect, from the zone-boundary point k = (0.5, 0, 0) to Γ. Both edges of the gap belong to the majority spin. The least direct gap within one spin lies at a point near k = (0, 0, 0.4). Here k is in the reciprocal axes of the conventional cell."]}, "run_times": {"relaxation_and_ground_state": ["The learned potential PET-OMat, first guess at the structure, which DFT may not use (20 atoms): 6 s on 4 vCPUs (AMD EPYC).", "Our DFT code, r²SCAN+U single point, 5 runs (20 atoms): from 17 s (24 k-points, spin-polarised, light settings) to 32 s (36 k-points, spin-polarised) on 4 vCPUs (AMD EPYC), summing to 1.9 min.", "Our DFT code, r²SCAN+U single point, 16 runs (spin-polarised): from 12 s (20 atoms, 72 k-points, light settings) to 3.1 min (80 atoms, 48 k-points) on 16 vCPUs (AMD EPYC), summing to 14 min.", "Our DFT code, r²SCAN+U search for the lowest filling of the orbitals, 2 runs (20 atoms, 8 k-points, spin-polarised, light settings): 13 s to 3.7 min each on 4 vCPUs (AMD EPYC).", "Our DFT code, r²SCAN+U relaxation (20 atoms, 72 k-points, spin-polarised, 7 steps): 33 s on 16 vCPUs (AMD EPYC).", "Our DFT code, r²SCAN+U single point with band energies, 2 runs (20 atoms, 192 k-points, spin-polarised): 25 s (bands at 36 k-points) and 53 s (bands at 161 k-points) on 16 vCPUs (AMD EPYC).", "Together these used 4.7 vCPU-hours."]}}